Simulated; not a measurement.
{"formula": "BaAgSbSe3", "space_group": "C2/c", "property": "spin–orbit splittings at the band edges", "method": {"name": "r²SCAN with spin–orbit coupling", "program": "dft", "known_error": "In our tests on 11 semiconductors with no atom heavier than tellurium, r²SCAN's split-off energies were typically 5% under the measured ones (in Carrier and Wei, arXiv:cond-mat/0403409), while its gaps are usually too narrow, and its spin splittings have had only one test against measurement (Sakano et al., arXiv:1205.3005)."}, "notes": ["The bands, and so the gap, were made self-consistent with spin–orbit coupling, with no atom moved.", "The crystal has an inversion, which with time reversal keeps every level twofold, so no band's spins are split.", "Coordinates of k are in the reciprocal axes of the conventional cell.", "The remaining notes are on the crystal's structure and ground state.", "r²SCAN+rVV10 puts Cu's and Ag's filled d levels too high, so such a compound's gap is typically 0.6 to 1.1 eV too narrow, and can close."], "structure": {"cell": {"a": 9.806, "b": 8.183, "c": 17.863, "beta": 101.87}, "sites": [["Ag", "4e", 0, 0.0575, 0.25], ["Ag", "4e", 0, 0.6952, 0.25], ["Ba", "8f", 0.1725, 0.3762, 0.1102], ["Sb", "8f", 0.1735, 0.1509, 0.5782], ["Se", "8f", 0.0216, 0.041, 0.3969], ["Se", "8f", 0.1325, 0.4382, 0.9169], ["Se", "8f", 0.2392, 0.2758, 0.716]], "relaxed_in": "r²SCAN+rVV10", "starting_structure": "a guess, made by putting other elements into another crystal's structure, and relaxing or resizing it with learned potentials"}, "values": {"r²SCAN_gap_without_the_coupling_eV": 1.3, "r²SCAN_gap_with_the_coupling_eV": 1.29, "valence_top_at": "near k = (0.96, 0, −0.5)", "conduction_bottom_at": "zone-boundary point k = (0.5, 0.5, −0.5)", "valence_spin_splitting_meV": 0, "valence_spin_splitting_coefficient_α_eV_Å": 0, "conduction_spin_splitting_meV": 0, "conduction_spin_splitting_coefficient_α_eV_Å": 0}, "ground_state": {"method": "r²SCAN+rVV10", "program": "dft", "energy_above_hull_meV_per_atom": 6, "magnetic_order": "none"}, "notes_on_the_results": {"notes": ["Without the coupling, neither edge is a threefold level that lies clear of the other bands, so no split-off energy is given."]}, "run_times": {"this_property": ["r²SCAN single point (24 atoms, 15 k-points): 22 s on 4 vCPUs (AMD EPYC).", "r²SCAN single point (24 atoms, 64 k-points): 19 s on 16 vCPUs (AMD EPYC).", "r²SCAN single point with band energies, 4 runs (24 atoms, 15 k-points): from 30 s (bands at 52 k-points) to 43 s (bands at 68 k-points) on 16 vCPUs (AMD EPYC), summing to 2.5 min.", "r²SCAN+SOC single point with band energies (24 atoms, 15 k-points, with a search for the band edges over many further k-points): 58 s on 16 vCPUs (AMD EPYC).", "Together these used 62 vCPU-minutes."]}}